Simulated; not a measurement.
{"formula": "MnPtGa", "space_group": "P6_3/mmc", "property": "dilute substitutional solute", "of": {"solute": "Cu"}, "method": {"name": "r²SCAN supercell, relaxed in a fixed cell and corrected for its strain", "program": "dft", "known_error": "In pure non-magnetic metals, plain r²SCAN missed 22 measured heats of solution by 0.13 eV on average and up to 0.5, 32 changes of volume by 0.6 Å³ and up to 3.8, with transition metals' the worst, and 18 bindings with a vacancy by 0.07 eV and up to 0.2, and all three heats at saturation were 0.3 to 0.7 eV too high; no compound was checked; no magnet was checked in this functional."}, "notes": ["One atom of Cu took the place of one of Pt or Mn or Ga in a ferromagnetic supercell of 48 atoms that repeats every 9.3 Å, and the atoms were relaxed in the fixed cell. Each of three unlike sites was calculated.", "The values leave out spin–orbit coupling.", "The remaining notes are on the crystal's structure and ground state.", "r²SCAN can give a metal moments that are too large, or that the real one lacks, and can choose the wrong order.", "r²SCAN's large moments on Mn made several metals' volumes over 5% too large in our tests."], "structure": {"cell": {"a": 4.326, "c": 5.577}, "sites": [["Mn", "2a", 0, 0, 0], ["Pt", "2c", "1/3", "2/3", 0.25], ["Ga", "2d", "1/3", "2/3", 0.75]], "relaxed_in": "r²SCAN", "starting_structure": "a measured one from the Crystallography Open Database"}, "values": {"replaces": "Pt", "heat_of_solution_from_its_element_eV": -0.03, "chemical_potential_of_the_replaced_atom_for_that_heat_from_its_element_eV": -1.49, "heat_of_solution_at_saturation_eV": 0.07, "change_of_volume_Å3_per_solute_atom": -3.1}, "ground_state": {"method": "r²SCAN", "program": "dft", "energy_above_hull_meV_per_atom": 0, "magnetic_order": "ferromagnetic"}, "notes_on_the_results": {"notes": ["Its heat of solution on Pt is −0.03 eV, counted from fcc Cu (space group Fm-3m). That is for the growth of the host that favours the solute most, with a chemical potential, counted from the element at 0 K, of −1.49 eV for Pt, in equilibrium with solid PtGa₂ from the Materials Project and solid Mn₄PtGa₃ from our own calculations. The heat would be 0.34 eV on Mn and 0.54 eV on Ga, in the growth that favours each. So those differences needn't be site preferences. The Cu prefers the site of Pt to that of Mn by 0.61 eV where the host is grown poorest in Pt, and the site of Mn to that of Pt by 0.13 eV where it is poorest in Mn or Ga. At saturation the heat on Pt is 0.07 eV, with chemical potentials, counted from the elements at 0 K, of −0.09 eV for Cu and −1.49 eV for Pt, in equilibrium with solid PtGa₂ from the Materials Project, solid Mn₂Cu₃Ga from the Materials Project and solid Mn₄PtGa₃ from our own calculations. That heat depends on how stable solid Mn₄PtGa₃ really is, for which only a predicted structure was used. The higher the heat at saturation, the less dissolves.", "With the Cu on Pt, relaxing moves the nearest atoms: 5 Ga by between 0.07 Å inwards and 0.09 Å outwards; 6 Mn by 0.01 Å inwards. The Cu stays on the site, and as nearest neighbours has 5 Ga at 2.43 to 2.88 Å and 6 Mn at 2.85 Å. By the cell's stress and the host's bulk modulus, each atom of Cu would shrink the crystal by 3.1 Å³, or 20% of a mean atom's volume. The Cu has next to no moment. It changes the crystal's net moment by −0.09 μB.", "On Mn the Cu would change the volume by −2.7 Å³, and has 2 Mn at 2.73 Å, 6 Ga at 2.83 Å and 6 Pt at 2.86 Å. On Ga it would change the volume by −2.7 Å³, and has 5 Pt at 2.53 to 2.79 Å and 6 Mn at 2.81 Å.", "No site between the atoms was calculated. Each cell was relaxed again after the Cu had been pushed 0.3 Å off its place, so that no symmetry could hold it. That gained no more than 0.02 eV. A lower form may still have been missed. Zero-point motion and the entropy of vibrations are left out."]}, "run_times": {"this_property": ["Choice of a supercell: 2 s on 16 vCPUs (Intel Xeon).", "r²SCAN single point (6 atoms, 1,536 k-points, spin-polarised): 3.2 min on 4 vCPUs (Intel Xeon 6975P-C).", "r²SCAN single point, 11 runs (spin-polarised): from 42 s (48 atoms, 3×3×3 k-mesh) to 4.0 min (48 atoms, 192 k-points) on 16 vCPUs, summing to 19 min.", "r²SCAN relaxation in a fixed cell, 9 runs (48 atoms, 3×3×3 k-mesh, spin-polarised): from 56 s (4 steps) to 2.8 min (5 steps) on 16 vCPUs, summing to 14 min.", "Together these used 9.0 vCPU-hours.", "Its runs, timed or not, include those on the perfect crystal, but not any shared ones behind its elements' energies and its competing phases."]}}